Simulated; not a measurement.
{"formula": "ThRhAl", "space_group": "P-62m", "property": "Bader charges", "method": {"name": "r²SCAN, with Bader's analysis of the density", "program": "our DFT code", "known_error": "In our tests on over 100 crystals, our DFT code's and VASP's mean charges of an element differed by 0.01 e in the median, and by about 0.3 e at most, in perchlorates, where our DFT code's match a calculation with all the electrons."}, "notes": ["Sites are numbered by element in the order of the structure's list, and are given only where an element's atoms differ by 0.05 e or more.", "A Bader charge is not an oxidation state: in a salt it's usually smaller, and in an alloy it also counts how the atoms share the space.", "Our own script averages the atoms' charges, and gives any maximum of the density on a bond between two like atoms of a non-metal or metalloid to those atoms.", "Electrons between the atoms, as in an electride, count as an atom's unless the density has a maximum there.", "The values leave out spin–orbit coupling."], "values": {"mean_charges_e": {"Th": 1.53, "Rh": -2.38, "Al": 0.84}, "charges_of_unlike_sites_e": {"Rh1": -3.26, "Rh2": -1.94}, "mean_basin_volumes_Å3": {"Th": 22.3, "Rh": 26.7, "Al": 12.6}}, "structure": {"cell": {"a": 7.157, "c": 4.163}, "sites": [["Th", "3f", 0.4204, 0, 0], ["Rh", "1a", 0, 0, 0], ["Rh", "2d", "1/3", "2/3", 0.5], ["Al", "3g", 0.7732, 0, 0.5]], "relaxed_in": "r²SCAN", "starting_structure": "a calculated one from the Materials Project"}, "ground_state": {"method": "r²SCAN", "program": "our DFT code", "energy_above_hull_meV_per_atom": 0, "magnetic_order": "none"}, "run_times": {"this_property": ["Our DFT code, r²SCAN single point with Bader charges (9 atoms, 588 k-points): 45 s on 4 vCPUs (AMD EPYC)."]}}